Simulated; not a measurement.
{"formula": "Nb2NiZn", "space_group": "P4/mmm", "property": "plasma frequency and Fermi velocity", "method": {"name": "r²SCAN", "program": "The DFT code and BoltzTraP2 26.3.1", "known_error": "In our tests on 28 metals, its plasma frequencies missed the measured ones by 13% in the median and were mostly too high, most of all in the magnets Fe and FeSn, at 1.7 and 2.6 times the measured."}, "notes": ["BoltzTraP2 interpolated the bands from 1989 irreducible k-points. The sums over the Fermi surface are at 300 K, without spin–orbit coupling. The plasma frequency is Drude's, unscreened. All electrons are taken to have one mean free path λ, which isn't calculated. Correlations that make electrons heavier are left out."], "values": {"plasma_frequency_eV": 5.85, "rms_fermi_velocity_1e5_m_per_s": 4.7, "resistivity_times_mean_free_path_1e-16_ohm_m2": 7.45, "lowest_plasma_frequency_eV": 4.33, "highest_plasma_frequency_eV": 6.47, "resistivity_times_mean_free_path_along_best_axis_1e-16_ohm_m2": 5.87, "resistivity_times_mean_free_path_along_worst_axis_1e-16_ohm_m2": 16.1}, "structure": {"cell": {"a": 2.782, "c": 7.725}, "sites": [["Nb", "2g", 0, 0, 0.2375], ["Ni", "1c", 0.5, 0.5, 0], ["Zn", "1d", 0.5, 0.5, 0.5]], "relaxed_in": "r²SCAN", "starting_structure": "a calculated one from the Alexandria database"}, "ground_state": {"method": "r²SCAN", "program": "dft", "energy_above_hull_meV_per_atom": 102, "magnetic_order": "none"}, "notes_on_the_results": {"notes": ["The plasma frequency is 6.47 eV in the ab plane and 4.33 along c, with a root mean square of 5.85. On their own k-mesh, these sums have 0.89 states per eV and atom at the Fermi level.", "The resistivity times λ is 5.87 × 10⁻¹⁶ Ω m² in the ab plane and 16.1 along c, with a harmonic mean of 7.45."]}, "run_times": {"this_property": ["r²SCAN single point with band energies, 6 runs (4 atoms, 726 k-points): from 9 s (bands at 126 k-points) to 16 s (bands at 320 k-points) on 4 vCPUs (Intel Xeon), summing to 76 s.", "r²SCAN single point with band energies (4 atoms, 726 k-points, bands at 1,989 k-points): 7 s on 16 vCPUs (AMD EPYC).", "BoltzTraP2, band interpolation and Boltzmann transport, 4 runs (4 atoms, 5 bands): from 11 s (126 irreducible k-points) to 36 s (1,989 irreducible k-points) on 4 vCPUs (AMD EPYC), summing to 71 s.", "Together these used 12 vCPU-minutes."]}}